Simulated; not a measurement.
{"material": "amorphous SiO₂/largely crystalline HfO₂ with an oxide layer of 50% Ge and 50% Y", "family": "dipole layers between amorphous silica and largely crystalline hafnia", "design": {"dopant": "Y", "codopant": "Ge", "share": 50}, "added_cations_1e14_per_cm2": {"Ge": 3.63, "Y": 3.63}, "method": "Learned potentials made this structure. NEP89 quenched the two films, and PET-MAD relaxed them, and then, with every mass set to 25 u, melted the middle of the stack at 5000 K, held it at 3200 K for 4.5 ps, cooled it to 1400 K in 9 ps and then to 100 K, and relaxed it. r²SCAN at 500 eV (PAW, Γ point, dipole correction) then relaxed it for up to 12 steps, towards 0.12 eV/Å. Atoms tagged 0 stayed where the potentials put them, and those tagged 2 moved as one body. The undoped stacks' and crystalline oxides' values were calculated beforehand in the DFT code, with the same PAW files. A threshold shift is the vacuum step of a blank, which is the same stack with a layer of HfO₂, less this stack's.", "check_against_measurements": "This method missed its check: for six elements, differences between mean shifts were 0.32 V off, where 0.25 was allowed and predicting no change gives 0.44. That supports a large change's direction, and not its size. The other quantities are unchecked. No measured shift was compared for Ge. Measured with Y alone, in other stacks: −0.14 V for 0.1 nm of its oxide, and −0.22 V for 0.7 nm (Zheng et al., IEEE Transactions on Electron Devices, 2022).", "limits": "There is no silicon channel, gate metal or fixed charge, and the layer was put at the interface by hand. The potentials have no explicit long-range electrostatics. PET-MAD's energies favour large dipoles more than r²SCAN's do, so it probably exaggerates differences between layers. The slab's free faces can set its gap. The melt's height is fixed by an assumed volume for each oxide, which the added thickness mostly repeats.", "note": "This is one small glass. Its step scatters from glass to glass by 0.6 to 1.2 V, depending on the layer, so only the mean of many is a prediction. A state's shares are as the DFT code divides it among the atoms, and another division would give other shares.", "zero_of_the_shifts": "The blank only adds HfO₂ to HfO₂, which should shift nothing, yet its vacuum step lies 0.26 ± 0.05 V from that of the stack with no layer, for an unknown cause. So the zero of these shifts is unsure by about that much, and those from the blank were mostly more negative than the measured ones. This layer's mean shift is negative from the blank and positive from the stack with no layer, so the calculation doesn't show which way it moves a threshold.", "threshold_shift_of_all_cells_V": {"mean": -0.162, "standard_error": 0.073, "cells": 127, "mean_from_the_stack_with_no_layer": 0.098}, "r2SCAN": {"vacuum_step_hafnia_less_silica_eV": 1.279, "slab_gap_eV": 2.77, "highest_filled_state_shares": {"O": 0.96, "Si": 0.0, "Hf": 0.04, "Ge": 0.0, "Y": 0.0}, "lowest_empty_state_shares": {"O": 0.63, "Si": 0.11, "Hf": 0.04, "Ge": 0.1, "Y": 0.11}, "threshold_shift_V": -2.828, "largest_force_left_eV_per_angstrom": 0.105, "dopants": {"Ge": {"effective_coordination_number": 4.13, "oxygen_bond_angstrom": 1.771, "share_of_its_oxygens_on_Si": 0.14, "share_of_its_oxygens_on_Hf": 0.57}, "Y": {"effective_coordination_number": 4.62, "oxygen_bond_angstrom": 2.231, "share_of_its_oxygens_on_Si": 0.17, "share_of_its_oxygens_on_Hf": 0.78}}, "Si_O_Si_bridges": 44, "oxygens_on_one_Si": 8, "O_O_bonds": 0}, "structure_from_the_learned_potentials": {"cell_angstrom": [10.5, 10.5, 29.0], "elements": "O O Si O O O O O O O Si O O O Si Si O O Si Si O O Si Si O O Si O Si Si O Si Si Si Si Si O Si Si O Si O Si O O O O O Si O O O O O O Si O O O O O O O Si O O Si O O O O O Hf O O Hf O O O O O Hf Hf Hf O Hf O O O O Hf O O O Hf O O Hf Hf O O O O O O O Hf O O O Hf Hf Hf O O O O O O O O Hf O O O Hf Hf Hf O Hf O Hf O O Hf O O O O Hf Hf Hf O O O O Ge Y O O O Y O O O Y O Ge O Y O Ge O O Ge O", "tags": "0101110100101101000010010111110001110000000001010000111101111101111110002112122122111122222122111122112112122111211221212211211212222112112212211111111111111111111111", "positions_angstrom": [[8.918, 8.432, 8.283], [7.893, 9.846, 15.582], [9.775, 1.052, 7.05], [8.047, 10.416, 10.002], [0.633, 7.31, 12.517], [5.686, 0.389, 11.068], [4.837, 8.443, 7.881], [1.055, 2.142, 13.334], [6.283, 1.078, 8.497], [0.777, 1.049, 6.462], [7.213, 7.707, 11.97], [5.702, 6.305, 5.453], [0.58, 0.644, 11.12], [4.596, 6.478, 9.808], [7.134, 6.383, 6.325], [1.594, 6.019, 12.756], [3.78, 4.45, 5.198], [2.109, 9.531, 5.337], [1.842, 8.138, 6.179], [5.511, 2.351, 7.852], [8.997, 3.98, 11.556], [2.535, 3.349, 7.152], [4.111, 5.93, 5.849], [7.916, 3.837, 10.306], [6.579, 3.515, 7.629], [2.876, 2.541, 15.535], [0.528, 1.55, 9.778], [4.581, 4.523, 11.634], [2.885, 6.476, 15.402], [8.479, 8.899, 9.741], [4.159, 5.885, 7.473], [8.142, 3.76, 7.351], [2.794, 3.078, 8.721], [10.482, 4.397, 11.016], [3.657, 5.39, 10.604], [9.999, 7.167, 11.389], [8.94, 2.442, 6.75], [2.239, 0.499, 6.036], [9.228, 8.556, 6.693], [8.087, 7.658, 5.923], [5.133, 6.892, 8.316], [8.111, 5.044, 6.326], [3.501, 2.99, 5.887], [4.367, 2.756, 8.92], [4.866, 2.257, 6.377], [0.303, 3.142, 10.096], [2.849, 6.98, 5.53], [6.851, 4.977, 10.646], [3.508, 9.333, 8.211], [3.264, 0.193, 7.317], [6.653, 6.576, 7.867], [2.259, 8.384, 7.748], [5.993, 6.682, 12.417], [2.759, 6.244, 11.662], [0.803, 4.629, 12.387], [4.217, 10.141, 11.254], [0.204, 7.961, 6.235], [2.679, 4.425, 9.697], [7.31, 2.359, 10.508], [4.463, 9.002, 12.374], [7.2, 8.082, 10.391], [0.7, 0.932, 15.984], [8.663, 4.085, 8.862], [6.799, 0.913, 10.015], [3.628, 9.655, 9.804], [9.796, 8.557, 10.63], [6.061, 5.003, 12.095], [2.001, 1.736, 9.138], [10.35, 5.908, 10.389], [9.102, 10.183, 6.44], [2.8, 1.732, 5.105], [9.939, 0.973, 8.67], [10.305, 8.042, 23.469], [5.357, 9.597, 15.167], [3.228, 1.797, 18.689], [6.805, 2.794, 23.471], [2.011, 5.469, 19.851], [1.558, 4.088, 23.843], [3.305, 1.319, 22.081], [4.902, 10.472, 20.155], [10.303, 9.294, 21.885], [3.305, 2.793, 23.469], [5.001, 7.981, 14.067], [10.177, 9.829, 19.587], [4.365, 6.064, 14.828], [8.7, 7.823, 14.989], [8.555, 1.649, 23.895], [3.305, 6.57, 22.083], [6.806, 6.569, 22.083], [8.554, 9.338, 23.843], [8.555, 5.457, 22.37], [8.476, 0.244, 20.248], [10.306, 6.572, 22.079], [1.554, 1.647, 23.893], [4.152, 1.991, 16.9], [8.452, 5.298, 20.223], [0.106, 3.663, 15.393], [1.882, 9.618, 15.865], [3.305, 8.043, 23.47], [5.055, 1.647, 23.895], [3.523, 8.116, 19.287], [10.145, 7.874, 19.508], [10.304, 1.32, 22.082], [6.148, 0.196, 17.759], [9.412, 0.026, 17.86], [5.056, 6.897, 23.895], [6.575, 8.867, 16.986], [6.804, 9.293, 21.886], [10.304, 4.044, 21.889], [6.846, 5.661, 18.302], [6.602, 0.843, 19.569], [6.833, 4.178, 19.702], [6.806, 8.042, 23.47], [1.868, 10.088, 13.846], [10.323, 5.919, 17.875], [5.051, 4.088, 23.844], [8.552, 4.089, 23.845], [2.493, 6.214, 16.912], [6.805, 1.32, 22.083], [5.127, 5.359, 20.177], [8.557, 6.897, 23.895], [5.055, 0.207, 22.37], [5.624, 2.577, 19.958], [1.472, 8.963, 17.833], [3.305, 4.043, 21.885], [1.439, 6.833, 18.541], [5.283, 7.234, 19.255], [1.554, 0.207, 22.368], [4.664, 3.86, 17.542], [5.055, 5.457, 22.371], [5.054, 9.337, 23.843], [8.554, 0.208, 22.37], [6.805, 4.042, 21.887], [6.913, 8.318, 19.02], [3.127, 10.137, 19.046], [1.553, 9.338, 23.841], [3.361, 10.489, 16.943], [3.054, 8.088, 15.082], [3.305, 9.292, 21.886], [10.305, 2.793, 23.471], [8.742, 6.649, 18.683], [1.554, 5.458, 22.371], [1.554, 6.897, 23.895], [1.472, 0.058, 20.118], [8.599, 1.664, 15.499], [8.342, 7.728, 16.958], [1.672, 0.704, 12.557], [5.854, 5.41, 16.331], [1.896, 5.843, 14.302], [7.565, 2.599, 18.33], [3.263, 0.831, 11.814], [8.977, 4.256, 14.138], [5.176, 7.411, 17.281], [8.601, 6.87, 12.194], [5.966, 1.976, 15.774], [6.643, 0.422, 14.225], [7.654, 4.183, 15.962], [1.198, 2.43, 15.086], [9.496, 6.176, 14.63], [3.5, 3.758, 19.653], [7.219, 8.907, 13.066], [9.509, 0.159, 16.152], [10.285, 9.152, 15.434], [6.678, 7.307, 15.105], [7.469, 2.574, 16.581], [6.774, 4.245, 13.277]]}, "structure_after_r2SCAN": {"cell_angstrom": [10.5, 10.5, 29.0], "elements": "O O Si O O O O O O O Si O O O Si Si O O Si Si O O Si Si O O Si O Si Si O Si Si Si Si Si O Si Si O Si O Si O O O O O Si O O O O O O Si O O O O O O O Si O O Si O O O O O Hf O O Hf O O O O O Hf Hf Hf O Hf O O O O Hf O O O Hf O O Hf Hf O O O O O O O Hf O O O Hf Hf Hf O O O O O O O O Hf O O O Hf Hf Hf O Hf O Hf O O Hf O O O O Hf Hf Hf O O O O Ge Y O O O Y O O O Y O Ge O Y O Ge O O Ge O", "tags": "0101110100101101000010010111110001110000000001010000111101111101111110002112122122111122222122111122112112122111211221212211211212222112112212211111111111111111111111", "positions_angstrom": [[8.918, 8.432, 8.283], [7.688, 9.831, 15.336], [9.775, 1.052, 7.05], [8.019, 10.405, 9.991], [0.578, 7.211, 12.462], [5.642, 0.426, 11.063], [4.837, 8.443, 7.881], [0.879, 2.045, 13.3], [6.283, 1.078, 8.497], [0.777, 1.049, 6.462], [7.126, 7.706, 11.853], [5.702, 6.305, 5.453], [0.545, 0.62, 11.049], [4.579, 6.476, 9.79], [7.134, 6.383, 6.325], [1.566, 5.945, 12.694], [3.78, 4.45, 5.198], [2.109, 9.531, 5.337], [1.842, 8.138, 6.179], [5.511, 2.351, 7.852], [9.012, 3.912, 11.537], [2.535, 3.349, 7.152], [4.111, 5.93, 5.849], [7.917, 3.82, 10.31], [6.579, 3.515, 7.629], [2.931, 2.181, 15.27], [0.536, 1.55, 9.747], [4.585, 4.479, 11.58], [2.788, 6.288, 15.294], [8.453, 8.889, 9.733], [4.159, 5.885, 7.473], [8.142, 3.76, 7.351], [2.794, 3.078, 8.721], [10.462, 4.367, 10.939], [3.656, 5.383, 10.6], [9.924, 7.125, 11.366], [8.94, 2.442, 6.75], [2.239, 0.499, 6.036], [9.228, 8.556, 6.693], [8.087, 7.658, 5.923], [5.133, 6.892, 8.316], [8.111, 5.044, 6.326], [3.501, 2.99, 5.887], [4.367, 2.756, 8.92], [4.866, 2.257, 6.377], [0.291, 3.145, 9.981], [2.849, 6.98, 5.53], [6.86, 4.958, 10.643], [3.508, 9.333, 8.211], [3.264, 0.193, 7.317], [6.653, 6.576, 7.867], [2.259, 8.384, 7.748], [5.889, 6.699, 12.257], [2.782, 6.249, 11.667], [0.889, 4.539, 12.224], [4.152, 10.188, 11.221], [0.204, 7.961, 6.235], [2.675, 4.437, 9.669], [7.3, 2.348, 10.506], [4.399, 8.987, 12.245], [7.155, 8.034, 10.258], [0.599, 0.783, 15.848], [8.663, 4.085, 8.862], [6.779, 0.91, 10.02], [3.591, 9.698, 9.77], [9.75, 8.538, 10.634], [6.038, 5.017, 12.08], [2.016, 1.727, 9.119], [10.255, 5.88, 10.343], [9.102, 10.183, 6.44], [2.8, 1.732, 5.105], [9.939, 0.973, 8.67], [9.964, 7.915, 23.09], [5.142, 9.572, 14.902], [2.983, 1.657, 18.368], [6.463, 2.667, 23.093], [1.643, 5.321, 19.616], [1.216, 3.96, 23.464], [2.963, 1.192, 21.703], [4.595, 10.34, 19.811], [9.962, 9.166, 21.507], [2.963, 2.666, 23.091], [4.767, 7.895, 13.933], [9.858, 9.642, 19.288], [4.207, 5.897, 14.573], [8.531, 7.753, 14.75], [8.214, 1.521, 23.517], [2.963, 6.443, 21.705], [6.464, 6.442, 21.704], [8.212, 9.21, 23.465], [8.214, 5.33, 21.992], [8.176, 0.087, 19.895], [9.964, 6.444, 21.701], [1.212, 1.519, 23.515], [4.174, 1.709, 16.754], [8.131, 5.123, 19.829], [0.246, 3.597, 15.448], [1.71, 9.462, 15.694], [2.964, 7.916, 23.092], [4.713, 1.52, 23.516], [3.193, 7.907, 18.919], [9.846, 7.67, 19.156], [9.963, 1.193, 21.704], [5.796, 0.266, 17.39], [9.139, -0.092, 17.56], [4.714, 6.77, 23.517], [6.332, 8.848, 16.684], [6.462, 9.165, 21.508], [9.962, 3.917, 21.51], [6.547, 5.638, 17.955], [6.321, 0.707, 19.288], [6.467, 4.053, 19.326], [6.465, 7.915, 23.092], [1.792, 9.918, 13.638], [10.168, 5.713, 17.509], [4.709, 3.96, 23.465], [8.21, 3.962, 23.467], [2.449, 5.961, 16.803], [6.464, 1.193, 21.705], [4.778, 5.224, 19.781], [8.216, 6.769, 23.517], [4.713, 0.079, 21.992], [5.316, 2.417, 19.614], [1.142, 8.75, 17.498], [2.963, 3.916, 21.507], [1.22, 6.686, 18.288], [4.985, 7.081, 18.78], [1.212, 0.08, 21.989], [4.654, 3.658, 17.254], [4.713, 5.33, 21.992], [4.713, 9.21, 23.465], [8.212, 0.081, 21.992], [6.463, 3.915, 21.509], [6.419, 8.42, 18.675], [2.854, 9.975, 18.841], [1.211, 9.21, 23.463], [3.189, 10.233, 16.778], [2.864, 7.897, 14.933], [2.964, 9.164, 21.508], [9.964, 2.666, 23.093], [8.578, 6.388, 18.285], [1.212, 5.33, 21.992], [1.212, 6.77, 23.517], [1.132, -0.086, 19.762], [8.585, 1.641, 15.231], [8.1, 7.665, 16.711], [1.6, 0.666, 12.509], [5.777, 5.187, 15.943], [1.735, 5.68, 14.241], [7.373, 2.426, 18.1], [3.209, 0.875, 11.782], [9.083, 4.092, 14.205], [4.947, 7.344, 16.815], [8.507, 6.861, 12.144], [5.939, 1.964, 15.413], [6.461, 0.371, 13.923], [7.697, 4.087, 15.917], [1.215, 2.282, 15.051], [9.372, 6.092, 14.545], [3.153, 3.628, 19.316], [7.218, 8.968, 12.827], [9.356, 0.076, 15.869], [10.08, 9.107, 15.08], [6.509, 7.281, 14.783], [7.388, 2.431, 16.357], [6.737, 4.348, 13.321]]}, "run_times": ["melt and quench of 2 cells with the learned potential PET-MAD, 64 runs (166 atoms): 2,985 to 5,822 s each on 4 vCPUs (AMD EPYC, Intel Xeon).", "r²SCAN relaxation, 128 runs (166 atoms): 103 to 894 s each on 16 vCPUs (AMD EPYC, Intel Xeon).", "HSE06 single point, 4 runs (166 atoms): 470 to 863 s each on 16 vCPUs (AMD EPYC, Intel Xeon)."]}